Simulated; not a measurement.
{"formula": "Cu2MgSnTe4", "space_group": "I-4", "property": "Seebeck coefficient against doping and temperature", "of": {"carriers": "holes"}, "method": {"name": "Boltzmann equation at a constant relaxation time, on HSE06's bands with spin–orbit coupling, as our own script fitted them to its levels and r²SCAN's", "program": "The DFT code and BoltzTraP2 26.3.1", "known_error": "In our tests on five undoped semimetals at 300 K, it had the wrong sign in two, and missed the measured coefficients by 8 to 79 μV/K, while it gave another, Fe₂VAl, a false gap of about 1 eV. In later tests with the DFT code on ScAs and WSi₂, whose bands overlap by over 1 eV, it had the right signs, and missed their small coefficients by up to 7 μV/K. In our tests on 16 doped crystals with gaps under 1 eV in r²SCAN, it missed 66 measured coefficients by 20 μV/K in the median, and nine in ten by under 70."}, "notes": ["BoltzTraP2 interpolated the bands from 270 k-points that symmetry leaves distinct, and misses further points near the edges by about 2 meV.", "The undoped values hang on the gap, and the coefficient above all on the assumption that electrons and holes have the same relaxation time. At 300 K they hold only for a perfect crystal, since a real one's defects can outnumber so few carriers.", "Each mass is that of one parabolic band with as many holes and the same conductivity or Seebeck coefficient. Those are of the holes alone, and count the undoped crystal's own among them.", "The values without an axis are for grains of all orientations side by side.", "While one sign of carrier conducts, the coefficient depends on how the relaxation time changes with energy, and not on its length. The second set of values has scattering in proportion to the density of states, which in doped crystals missed measurements by more, nearly always falling short, and sometimes had the wrong sign.", "The highest power factor is sought among the dopings of 10¹⁷ to 10²¹ per cm³ that give the coefficient the carriers' own sign, and leave the Fermi level within 0.5 eV of the gap.", "Doping only moves the Fermi level in the static crystal's bands, which is crude at 10²¹ per cm³. Phonon drag and polarons are left out, and whether the crystal can be so doped or so heated isn't calculated.", "The remaining notes are on the crystal's structure and ground state.", "The ground state's two gaps alone don't show whether spin–orbit coupling has inverted the bands.", "r²SCAN+rVV10 puts Cu's and Ag's filled d levels too high, so such a compound's gap is typically 0.6 to 1.1 eV too narrow, and can close.", "With spin–orbit coupling a gap in r²SCAN+rVV10 is usually too narrow, unless the bands are inverted, so it needn't be nearer the real one than the gap without."], "structure": {"cell": {"a": 6.178, "c": 12.358}, "sites": [["Cu", "2a", 0, 0, 0], ["Cu", "2c", 0, 0.5, 0.25], ["Mg", "2b", 0, 0, 0.5], ["Sn", "2d", 0, 0.5, 0.75], ["Te", "8g", 0.2196, 0.2509, 0.1233]], "relaxed_in": "r²SCAN+rVV10", "starting_structure": "a calculated one from the Open Quantum Materials Database"}, "values": {"net_doping_per_cm3": [1e+18, 1e+19, 1e+20, 1e+21], "seebeck_coefficient_microvolt_per_K": {"300 K": [439, 248, 95, 29], "600 K": [483, 346, 170, 60], "900 K": [20, 350, 224, 89]}, "seebeck_coefficient_with_scattering_by_density_of_states_microvolt_per_K": {"300 K": [359, 181, 52, 6], "600 K": [379, 274, 108, 15], "900 K": [-97, 248, 152, 28]}, "seebeck_coefficient_by_axis_microvolt_per_K": {"a": {"300 K": [438, 247, 95, 29], "600 K": [476, 346, 169, 59], "900 K": [-21, 340, 223, 87]}, "c": {"300 K": [442, 249, 96, 30], "600 K": [497, 348, 171, 62], "900 K": [128, 370, 226, 93]}}, "conductivity_over_relaxation_time_1e18_per_ohm_m_s": {"300 K": [0.061, 0.6, 5.5, 42], "600 K": [0.059, 0.55, 5.2, 41], "900 K": [0.26, 0.56, 4.9, 40]}, "conductivity_over_relaxation_time_by_axis_1e18_per_ohm_m_s": {"a": {"300 K": [0.063, 0.62, 5.6, 43], "600 K": [0.061, 0.56, 5.3, 42], "900 K": [0.28, 0.57, 4.9, 40]}, "c": {"300 K": [0.058, 0.58, 5.3, 42], "600 K": [0.057, 0.53, 5.0, 41], "900 K": [0.21, 0.53, 4.8, 40]}}, "undoped_seebeck_coefficient_microvolt_per_K": {"300 K": -250, "600 K": -142, "900 K": -84}, "undoped_seebeck_coefficient_with_scattering_by_density_of_states_microvolt_per_K": {"300 K": -456, "600 K": -269, "900 K": -169}, "undoped_seebeck_coefficient_by_axis_microvolt_per_K": {"a": {"300 K": -288, "600 K": -178, "900 K": -124}, "c": {"300 K": -156, "600 K": -49, "900 K": 28}}, "undoped_conductivity_over_relaxation_time_1e18_per_ohm_m_s": {"300 K": 4.5e-05, "600 K": 0.025, "900 K": 0.26}, "undoped_conductivity_over_relaxation_time_by_axis_1e18_per_ohm_m_s": {"a": {"300 K": 4.9e-05, "600 K": 0.027, "900 K": 0.29}, "c": {"300 K": 3.9e-05, "600 K": 0.02, "900 K": 0.21}}, "undoped_carriers_of_each_sign_per_cm3": {"300 K": 280000000000000.0, "600 K": 1.7e+17, "900 K": 2.1e+18}, "fermi_level_below_the_valence_band_top_eV": {"300 K": [-0.06, 0.01, 0.11, 0.4], "600 K": [-0.18, -0.06, 0.09, 0.39], "900 K": [-0.26, -0.15, 0.04, 0.37]}, "conductivity_mass_in_electron_masses": {"300 K": [0.46, 0.47, 0.51, 0.66], "600 K": [0.51, 0.51, 0.54, 0.68], "900 K": [0.55, 0.56, 0.58, 0.71]}, "seebeck_mass_in_electron_masses": {"300 K": [0.66, 0.67, 0.73, 0.98], "600 K": [0.73, 0.74, 0.79, 1.0], "900 K": [0.81, 0.81, 0.85, 1.0]}, "highest_power_factor_over_relaxation_time_1e10_W_per_m_K2_s": {"300 K": 5.1, "600 K": 16, "900 K": 32}, "doping_at_that_power_factor_per_cm3": {"300 K": 6e+19, "600 K": 3e+20, "900 K": 6e+20}, "seebeck_coefficient_at_that_power_factor_microvolt_per_K": {"300 K": 125, "600 K": 104, "900 K": 113}, "gap_of_these_bands_eV": 0.54}, "ground_state": {"method": "r²SCAN+rVV10", "program": "dft", "energy_above_hull_meV_per_atom": 30, "magnetic_order": "none"}, "notes_on_the_results": {"notes": ["The bands are r²SCAN's, corrected by a fit to HSE06's own levels at 35 k-points. Near the edges the fit misses a point that is left out of it by about 7 meV, on average.", "The bands have a gap of 0.54 eV, against a gap of 0.08 eV in r²SCAN with spin–orbit coupling. HSE06 was made self-consistent on a thin k-mesh, which can widen a narrow gap by about 0.05 eV.", "Within 0.3 eV of their top, the valence bands have maxima at Γ (one valley) and at Γ (one valley, 0.03 eV lower).", "The undoped crystal's own electrons and holes change the coefficient by 10 μV/K or more up to 10¹⁸ per cm³ at 600 K and up to 10¹⁹ at 900 K, and the second set's often at heavier doping and lower temperature too. Those values hang on the gap, and on giving electrons and holes the same relaxation time."]}, "run_times": {"this_property": ["r²SCAN single point, 2 runs (8 atoms): 8 s (36 k-points) and 13 s (144 k-points) on 4 vCPUs (AMD EPYC).", "r²SCAN single point with band energies, 3 runs (8 atoms, 5×5×5 k-mesh): from 11 s (bands at 3 k-points) to 29 s (bands at 80 k-points) on 4 vCPUs (AMD EPYC), summing to 53 s.", "r²SCAN+SOC single point with band energies, 7 runs (8 atoms, 75 k-points): from 12 s (bands at 5 k-points) to 41 s (bands at 104 k-points) on 16 vCPUs (AMD EPYC), summing to 2.7 min.", "Gaussian-process model of a hybrid's correction to the bands, 3 runs: 1 to 2 s each on 4 vCPUs (Intel Xeon), summing to 4 s.", "HSE06+SOC single point with band energies, 2 runs (8 atoms, 16 k-points, light settings): 2.2 min (bands at 18 k-points) and 2.3 min (bands at 12 k-points) on 16 vCPUs (AMD EPYC).", "BoltzTraP2, band interpolation and Boltzmann transport (8 atoms, 8 bands, 270 irreducible k-points): 8 s on 4 vCPUs (Intel Xeon).", "BoltzTraP2, band interpolation and search for valleys (8 atoms, 8 bands, 270 irreducible k-points): 7 s on 4 vCPUs (Intel Xeon).", "Together these used 2.0 vCPU-hours."]}}